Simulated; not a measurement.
{"material": "ZrO2 with Al on 6.25% of the cation sites, Si on 3.12% of the cation sites and compensating vacancies on 1.56% of the O sites, stress-free", "series": ["Fluorite oxides with 2 Al on cation sites, 1 Si on cation sites and 1 anion vacancy, in a cell of 32 formula units, stress-free: the host changes", "ZrO2 with 2 X on cation sites, 1 Si on cation sites and 1 anion vacancy, in a cell of 32 formula units, stress-free: the element X changes", "ZrO2 with 2 Al on cation sites, 1 X on cation sites and 1 anion vacancy, in a cell of 32 formula units, stress-free: the element X changes", "ZrO2 with 2n Al on cation sites, n Si on cation sites and n anion vacancies, in a cell of 32 formula units, stress-free: the number n changes"], "method": "Plane-wave PAW DFT in our DFT code, with static nuclei, in a neutral periodic cell of 32 formula units, Zr29Al2SiO63. Structures were searched with the learned potential PET-MAD, which also proposed the steps, and relaxed on r²SCAN+rVV10's forces at the k-point (¼, ¼, ¼). Values in r²SCAN, PBEsol and LDA are each relaxed again in that functional, on its own lattice, and HSE06's are single points on the r²SCAN+rVV10 structures. Energies, gaps and charges are taken on four k-points that include Γ, after a search for lower electronic states, which also tries spin in the main method, and in the others if the gap is narrow. A gap is between the last filled and the first empty level there, a defect's included. The smooth cutoff is centred at 570 eV, or 510 eV in HSE06. The cell's edges are free and its angles held. The polar phase's long axis is a, its polar and spacer layers alternate along b, and its polar axis is c. Space groups are those of the pure oxides. The starting state was tested for a plateau by relaxing its atoms further, towards 0.001 eV/Å, and then its cell if they moved, and any fall of over 0.5 meV per formula unit was kept. The reversed states and any minimum on a route weren't tested so. The cations are in one fixed quasi-random arrangement. Coordinations are Hoppe's effective ones, with their weighted bond lengths. The dopants' and vacancies' sites aren't searched again in the reversed state, so it can differ in energy. Uniform reversal is a climbing elastic band on which the rows of anions along c are held in step, as is the ions' net shift along a and b. The atoms are otherwise free. A barrier is its top over the starting state. That top wasn't tested for a second unstable direction, so a lower way may lie beside it. The polarisation is half the charge that a reversal moves along c, by Berry phases. Those phases, and the images' and the reversed state's energies, are at (¼, ¼, ¼). The steepest slope is the field along c at which the band's own path would run downhill throughout. Nothing is relaxed in a field, so it only estimates the intrinsic coercive field. Real films switch by nuclei and moving walls, at lower fields. The free path holds no atoms, and its barrier depends on the cell's size. It was searched with PET-MAD, on which its way between the saddles rests. The other methods have only the saddle that is highest in the main one.", "known_errors": ["The checks against measurements give mean differences, for r²SCAN+rVV10 unless another method is named. Our marks were set beforehand. A value's is in brackets, and changes between compositions or stresses have to be within 50% of their size, with 80% going the right way.", "The polarisation by the tetragonal route, against spontaneous ones inferred from Y-doped HfO2 films: 12% off on 3 values (mark 20%). This met our marks.", "That polarisation, against √3 times the remanent one of (111) HfO2 films with Ce, Y or Zr: 2.1 times as large on 5 values (mark 20%); the changes are 46% off; 2 of 2 go the right way. This missed our marks. A remanent value counts only the part of a film that is polar and switches.", "The steepest slope of a uniform reversal's energy against its polarisation, on the route where it's least, against the coercive fields along c of (111) HfO2 films with Ce, Y or Zr: 7.7 times as large on 5 values (mark 50%). This missed our marks. Films switch by nuclei and moving walls.", "Barriers have no measured values. Other dopants weren't checked, nor the effects of vacancies or strain.", "VASP's r²SCAN+rVV10 differs by 4% on 22 barriers (of 74 meV per formula unit on average).", "In undoped crystals, on 24 barriers (of 106 meV per formula unit on average), the differences from the RPA are 5% for r²SCAN+rVV10, 7% for r²SCAN, 5% for PBEsol, 9% for LDA and 12% for HSE06.", "The free path is searched twice, the second time harder, and the lower sound one is kept. ", "Our DFT code warns that the Berry phases' mesh is coarse, but 2×2×4 k-points changed 15 polarisations by 0.3% at most.", "Another quasi-random arrangement of the dopants changed 48 uniform barriers by 11% on average, and 37 meV per formula unit at most."], "doubts": ["Some of these results are doubtful; see the notes after them."], "starting_state": {"r²SCAN+rVV10": {"a_b_c_A": [5.26, 5.015, 5.058], "volume_per_cation_site_A3": 33.36, "by_element": {"Al": {"coordination": 4.9, "bond_A": 1.888, "bader_charge_e": 2.59}, "Zr": {"coordination": 6.4, "bond_A": 2.132, "bader_charge_e": 2.69}, "Si": {"coordination": 5.7, "bond_A": 1.805, "bader_charge_e": 3.32}, "O": {"coordination": 3.1, "bond_A": 2.093, "bader_charge_e": -1.37}}, "mean_anion_shifts_from_fluorite_A": {"tetragonal_along_a": 0.366, "polar_along_c": 0.182, "antipolar_along_c": 0.218}}, "gap_eV": {"r²SCAN+rVV10": 4.05, "HSE06": 5.18}}, "uniform_reversal": {"by the tetragonal structure": {"motion": "The threefold oxygens go back through their fluorite sites, and the same layers end polar.", "no_band_to_a_reversed_state": "In r²SCAN+rVV10 the reversed state relaxed to a structure nearer to the tetragonal phase. It ended 0.23 Å rms from the pure tetragonal phase, with 0 atoms over 0.7 Å from its sites, and 7% of the way to the polar phase.", "barrier_to_the_tetragonal_phase_meV_per_formula_unit": {"r²SCAN+rVV10": 3.2, "HSE06": 3.8}, "r²SCAN+rVV10": {"tetragonal_minimum": "yes", "anions'_mean_travel_against_the_cations_A": 0.164, "effective_charge_of_an_anion_over_that_travel_e": -1.94, "images": {"charge_switched_uC_per_cm2": [0.0, 4.6, 8.5, 14.0, 19.1, 24.4, 30.1], "energy_meV_per_formula_unit": [0.0, 2.0, 3.2, 0.3, -8.8, -18.7, -23.5], "largest_force_left_eV_per_A": 0.03}}, "top": {"r²SCAN+rVV10": {"a_b_c_A": [5.245, 5.03, 5.059], "volume_per_cation_site_A3": 33.37, "by_element": {"Al": {"coordination": 4.6, "bond_A": 1.871, "bader_charge_e": 2.59}, "Zr": {"coordination": 6.3, "bond_A": 2.129, "bader_charge_e": 2.69}, "Si": {"coordination": 4.7, "bond_A": 1.749, "bader_charge_e": 3.31}, "O": {"coordination": 3.0, "bond_A": 2.085, "bader_charge_e": -1.37}}, "mean_anion_shifts_from_fluorite_A": {"tetragonal_along_a": 0.346, "polar_along_c": 0.133, "antipolar_along_c": 0.152}}, "gap_eV": {"r²SCAN+rVV10": 4.1, "HSE06": 5.22}}}, "with the layers changing roles": {"motion": "The spacer layers turn polar as the polar ones turn into spacers. Halfway is the Pbcn structure, or the tetragonal one where the antipolar shift vanishes.", "no_band_to_a_reversed_state": "In r²SCAN+rVV10 the reversed state relaxed to a structure nearer to the tetragonal phase. It ended 0.23 Å rms from the pure tetragonal phase, with 0 atoms over 0.7 Å from its sites, and 7% of the way to the polar phase."}, "across the cation planes": {"motion": "The threefold oxygens go on through a plane of cations, by the Pbcm structure. That moves charge the opposite way to the other two routes.", "barrier_meV_per_formula_unit": {"r²SCAN+rVV10": 146.1, "r²SCAN": 154.1, "PBEsol": 142.1, "LDA": 141.8, "HSE06": 167.3}, "polarisation_uC_per_cm2": {"r²SCAN+rVV10": 83.2, "r²SCAN": 84.0, "PBEsol": 81.8, "LDA": 82.2}, "steepest_slope_as_a_field_there_and_back_MV_per_cm": {"r²SCAN+rVV10": [13.9, 31.9], "r²SCAN": [13.9, 32.6], "PBEsol": [14.2, 29.2], "LDA": [14.9, 30.1]}, "reversed_state's_energy_meV_per_formula_unit": {"r²SCAN+rVV10": 13.3, "r²SCAN": 8.4, "PBEsol": 16.8, "LDA": 22.5}, "r²SCAN+rVV10": {"anions'_mean_travel_against_the_cations_A": 0.877, "effective_charge_of_an_anion_over_that_travel_e": -2.0, "images": {"charge_switched_uC_per_cm2": [0.0, 9.3, 16.1, 27.4, 41.0, 55.9, 71.8, 86.8, 104.2, 118.4, 132.4, 143.5, 153.7, 159.8, 166.3], "energy_meV_per_formula_unit": [0.0, 8.2, 24.9, 52.1, 89.5, 121.4, 141.3, 146.2, 142.1, 133.3, 108.3, 95.1, 32.7, 19.0, 13.3], "largest_force_left_eV_per_A": 0.03}}, "top": {"r²SCAN+rVV10": {"a_b_c_A": [5.252, 4.955, 5.057], "volume_per_cation_site_A3": 32.9, "by_element": {"Al": {"coordination": 4.8, "bond_A": 1.9, "bader_charge_e": 2.59}, "Zr": {"coordination": 6.2, "bond_A": 2.128, "bader_charge_e": 2.67}, "Si": {"coordination": 4.9, "bond_A": 1.741, "bader_charge_e": 3.29}, "O": {"coordination": 2.9, "bond_A": 2.074, "bader_charge_e": -1.36}}, "mean_anion_shifts_from_fluorite_A": {"tetragonal_along_a": 0.351, "polar_along_c": 0.636, "antipolar_along_c": 0.676}}, "gap_eV": {"r²SCAN+rVV10": 3.98, "HSE06": 5.1}}}}, "lowest_free_path_found": {"search": "PET-MAD relaxed 2 paths, towards 1 reversed state. The one that was kept, by its r²SCAN+rVV10 top, began as the route across the cation planes, taken by single rows of oxygen. It has 14 high summits in PET-MAD, of which r²SCAN+rVV10 refined 1.", "barrier_meV_per_formula_unit": {"r²SCAN+rVV10": 74.0, "r²SCAN": 77.7, "PBEsol": 69.6, "LDA": 70.3, "HSE06": 82.5}, "r²SCAN+rVV10": {"barrier_eV_per_cell": 2.37, "barrier_over_the_lowest_uniform_one": 0.51, "rows_of_oxygen_at_the_top": {"under a fifth of the way": 0, "on their way": 4, "over four fifths of the way": 4}}, "top": {"r²SCAN+rVV10": {"a_b_c_A": [5.206, 5.012, 5.083], "volume_per_cation_site_A3": 33.15, "by_element": {"Al": {"coordination": 4.5, "bond_A": 1.88, "bader_charge_e": 2.59}, "Zr": {"coordination": 6.5, "bond_A": 2.138, "bader_charge_e": 2.68}, "Si": {"coordination": 4.8, "bond_A": 1.751, "bader_charge_e": 3.29}, "O": {"coordination": 3.1, "bond_A": 2.093, "bader_charge_e": -1.37}}, "mean_anion_shifts_from_fluorite_A": {"tetragonal_along_a": 0.291, "polar_along_c": 0.754, "antipolar_along_c": 0.784}}, "gap_eV": {"r²SCAN+rVV10": 4.24, "HSE06": 5.39}}}, "changes": {"from": "ZrO2, stress-free", "the barrier to uniform reversal across the cation planes, in meV per formula unit": {"r²SCAN+rVV10": 17.0, "r²SCAN": 11.7, "PBEsol": 7.3, "LDA": 11.1, "HSE06": 3.5, "methods_agree_on_the_sign": "yes"}, "the barrier on the lowest free path found, in meV per formula unit": {"r²SCAN+rVV10": 31.8, "r²SCAN": 36.9, "PBEsol": 28.0, "LDA": 32.0, "HSE06": 41.6, "methods_agree_on_the_sign": "yes", "note": "The two paths lead to different reversed states, by different routes, which the methods can rank differently. The two paths differ in kind, as only one has its rows in step at its top."}, "the polarisation that reverses across the cation planes, in μC/cm²": {"r²SCAN+rVV10": 16.7, "r²SCAN": 16.2, "PBEsol": 15.6, "LDA": 16.1, "methods_agree_on_the_sign": "yes"}}, "r²SCAN+rVV10_structure_at_the_top_across_the_cation_planes": {"cell_A": [[10.503, 0.0, 0.0], [0.0, 9.91, 0.0], [0.0, 0.0, 10.114]], "fractional_positions": {"Al": "0.9908 0.0373 0.9721; 0.5250 0.5098 0.4822", "Zr": "0.0157 0.0042 0.4710; 0.9872 0.2373 0.2199; 0.9859 0.2323 0.7216; 0.0202 0.5108 0.9549; 0.0048 0.5126 0.4632; 0.9913 0.7387 0.2141; 0.9855 0.7426 0.7060; 0.2337 0.0122 0.2417; 0.2361 0.0076 0.7032; 0.2546 0.2343 0.9691; 0.2788 0.2423 0.4767; 0.2372 0.5128 0.7053; 0.2692 0.7048 0.9725; 0.2719 0.7424 0.4646; 0.5070 0.0203 0.9705; 0.5207 0.0085 0.4617; 0.4803 0.2511 0.2156; 0.4860 0.2416 0.7171; 0.5217 0.5038 0.9678; 0.4821 0.7265 0.2294; 0.4870 0.7352 0.7087; 0.7326 0.0110 0.2162; 0.7326 0.0134 0.7223; 0.7668 0.2421 0.9689; 0.7621 0.2413 0.4707; 0.7353 0.5172 0.1998; 0.7327 0.5103 0.7219; 0.7767 0.7523 0.9648; 0.7601 0.7317 0.4635", "Si": "0.2264 0.4832 0.3092", "O": "0.1167 0.1194 0.0935; 0.1274 0.1588 0.3497; 0.1283 0.1574 0.5960; 0.1174 0.1193 0.8526; 0.0766 0.4216 0.2591; 0.1973 0.4328 0.4739; 0.0579 0.4202 0.7406; 0.1996 0.4259 0.9628; 0.1137 0.6590 0.0778; 0.1352 0.6368 0.3338; 0.1233 0.6461 0.5806; 0.1303 0.6548 0.8273; 0.0583 0.9195 0.2659; 0.2057 0.9369 0.4741; 0.0571 0.9260 0.6866; 0.3647 0.1082 0.1043; 0.3792 0.1092 0.3499; 0.3829 0.0979 0.5936; 0.3679 0.1072 0.8427; 0.3026 0.3466 0.2525; 0.4509 0.3435 0.4776; 0.3046 0.3238 0.7022; 0.4360 0.3200 0.9795; 0.3917 0.6090 0.0857; 0.3593 0.5817 0.3375; 0.3868 0.5926 0.5808; 0.3774 0.5985 0.8347; 0.3058 0.8256 0.2464; 0.4550 0.8175 0.4641; 0.3052 0.8202 0.6888; 0.3826 0.8640 0.9677; 0.6215 0.1542 0.0932; 0.6249 0.1571 0.3402; 0.6248 0.1476 0.5930; 0.6224 0.1530 0.8449; 0.5601 0.4268 0.1824; 0.6834 0.4212 0.5058; 0.5557 0.4246 0.7548; 0.7082 0.4345 0.9745; 0.6295 0.6658 0.0898; 0.6159 0.6227 0.3469; 0.6235 0.6462 0.5900; 0.6268 0.6587 0.8426; 0.5538 0.9206 0.2316; 0.6995 0.9232 0.4683; 0.5536 0.9244 0.7254; 0.6810 0.9274 0.9771; 0.8718 0.1015 0.0927; 0.8765 0.1032 0.3427; 0.8721 0.1015 0.5951; 0.8746 0.1001 0.8489; 0.8126 0.3334 0.2213; 0.9411 0.3277 0.4822; 0.8086 0.3246 0.7386; 0.9547 0.3215 0.9862; 0.8805 0.6052 0.0875; 0.8723 0.6013 0.3387; 0.8711 0.5991 0.5938; 0.8798 0.6088 0.8416; 0.8090 0.8261 0.2128; 0.9408 0.8161 0.4792; 0.8067 0.8299 0.7333; 0.9588 0.8602 0.9734"}}, "notes_on_the_results": {"doubts": ["The cell that is listed as the polar phase is strongly distorted, and lies 31% of the way to the tetragonal phase. The other energies count from it."]}, "run_times": ["tighter r²SCAN+rVV10 relaxations of the phases in our DFT code, 12 runs (95 atoms): 52 to 92 s each on 8 vCPUs (AMD EPYC 9755).", "one route's r²SCAN+rVV10 relaxations and elastic bands in our DFT code, with starts and steps from PET-MAD, 3 runs (95 atoms): 275 to 1,300 s each on 8 vCPUs (AMD EPYC 9755).", "a search for paths with PET-MAD, and its r²SCAN+rVV10 saddles in our DFT code, 2 runs (95 atoms): 1,079 to 1,306 s each on 16 vCPUs (AMD EPYC 9755).", "r²SCAN+rVV10 single points in our DFT code, with a search for lower electronic states and Bader charges (95 atoms): 1,467 s on 8 vCPUs (AMD EPYC 9755).", "the phases, bands and saddle relaxed again in r²SCAN, in our DFT code, with steps from PET-MAD (95 atoms): 776 s on 8 vCPUs (AMD EPYC 9755).", "tighter r²SCAN relaxations of the phases in our DFT code (95 atoms): 201 s on 8 vCPUs (AMD EPYC 9755).", "r²SCAN single points in our DFT code, with a search for lower electronic states (95 atoms): 447 s on 8 vCPUs (AMD EPYC 9755).", "the phases, bands and saddle relaxed again in PBEsol, in our DFT code, with steps from PET-MAD (95 atoms): 518 s on 8 vCPUs (AMD EPYC 9755).", "tighter PBEsol relaxations of the phases in our DFT code (95 atoms): 145 s on 8 vCPUs (AMD EPYC 9755).", "PBEsol single points in our DFT code, with a search for lower electronic states (95 atoms): 109 s on 8 vCPUs (AMD EPYC 9755).", "the phases, bands and saddle relaxed again in LDA, in our DFT code, with steps from PET-MAD (95 atoms): 651 s on 8 vCPUs (AMD EPYC 9755).", "tighter LDA relaxations of the phases in our DFT code (95 atoms): 139 s on 8 vCPUs (AMD EPYC 9755).", "LDA single points in our DFT code, with a search for lower electronic states (95 atoms): 126 s on 8 vCPUs (AMD EPYC 9755).", "HSE06 single points in our DFT code, with a search for lower electronic states (95 atoms): 47 s on one H100.", "r²SCAN+rVV10 single points in our DFT code, with a search for lower electronic states and Berry phases (95 atoms): 1,284 s on 8 vCPUs (AMD EPYC 9755).", "r²SCAN single points in our DFT code, with a search for lower electronic states and Berry phases (95 atoms): 755 s on 8 vCPUs (AMD EPYC 9755).", "PBEsol single points in our DFT code, with a search for lower electronic states and Berry phases (95 atoms): 173 s on 8 vCPUs (AMD EPYC 9755).", "LDA single points in our DFT code, with a search for lower electronic states and Berry phases (95 atoms): 201 s on 8 vCPUs (AMD EPYC 9755).", "r²SCAN+rVV10 single points in our DFT code, with a search for lower electronic states, 2 runs (95 atoms): 245 to 269 s each on 8 vCPUs (AMD EPYC 9755)."]}